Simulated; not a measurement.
{"series": "Al(CH3CH(CH2)CH3)2(N(CH3)2)* → Al(CH3CH(CH2)CH3)(N(CH3)2)* + CH3CH(CH2)CH3* (CH3CH(CH2)CH3 is isobutyl, C4H9), on the clean faces of conductors", "what_changes": "the face", "about": "These values are gathered from the members' own records, and the series may have further members that aren't given here. A pair of members is compared in the methods that have both. The methods disagree on it if two put it in opposite orders, each by more than any stated margin, and it's otherwise too close to tell if one is within that margin. Signs are counted likewise. A percentage is null where the mean size is within the margin. Agreement between methods doesn't show that they're right.", "quantities": [{"quantity": "the reaction's energy, in eV", "methods_and_checks": ["Plane-wave PAW DFT. rev-vdW-DF2 made the structures and vibrations, from starts that learned potentials proposed, and r²SCAN+rVV10, optB88-vdW and RPBE are single points on those structures. optB88-vdW is close kin to rev-vdW-DF2, so their agreement shows little, and RPBE has no dispersion, so it binds large fragments too weakly. A star marks what is adsorbed. Each fragment is alone in its cell on a clean face, where a film that grows is crowded and rough. Energies are electronic, with no zero-point energy unless they say so. Against 9 binding energies of H, O and small molecules on Ru, Rh and Ir, derived from measurements, the mean absolute error was 0.33 eV (29% of the mean size) in rev-vdW-DF2, 0.49 (43%) in r²SCAN+rVV10, 0.33 (29%) in optB88-vdW and 0.29 (25%) in RPBE. In rev-vdW-DF2, all of them were too strong. RPBE's error is mostly that of NH₃ and two alkanes, which it binds too weakly or not at all. In rev-vdW-DF2, 7 differences between them of over 0.2 eV (0.61 on average) were 25% off, and 100% had the right sign. So rev-vdW-DF2 missed our pass mark (0.2 eV and 25%, with differences under 50% off and 85% right in sign). Trends between faces are barely tested. No measured case had a halogen, a precursor or a large ligand, or was on Mo or a compound. In all 26 whole reactions that were checked against tabulated enthalpies (of metal halides, carbonyls and RuO₄), all four methods put the way from the gaseous precursor to the film too far uphill, by a mean 1.6 to 1.9 eV a molecule (47% to 57% of the mean size). Their spread doesn't show this error, and how it's shared among the steps is unknown."], "members": [{"member": "Al₃Sc(111)", "rev-vdW-DF2": -0.14, "r²SCAN+rVV10": -0.19, "optB88-vdW": -0.06, "RPBE": -0.29}, {"member": "Al₃Ta(110)", "rev-vdW-DF2": -0.09, "r²SCAN+rVV10": 0.01, "optB88-vdW": -0.09, "RPBE": -0.53}, {"member": "Al₃Ti(110)", "rev-vdW-DF2": -0.3, "r²SCAN+rVV10": -0.3, "optB88-vdW": -0.25, "RPBE": -0.52}, {"member": "D0₂₃-ZrAl₃(110)", "rev-vdW-DF2": -0.42, "r²SCAN+rVV10": -0.4, "optB88-vdW": -0.35, "RPBE": -0.57}, {"member": "γ-TiAl(110)", "rev-vdW-DF2": -0.29, "r²SCAN+rVV10": -0.28, "optB88-vdW": -0.25, "RPBE": -0.56}], "agreement": {"margin": 0.05, "all methods but RPBE": {"on_each_member's_sign": {"agree": 4, "disagree": 0, "too_close_to_tell": 1}, "on_each_pair's_order": {"agree": 8, "disagree": 0, "too_close_to_tell": 2}}, "all methods": {"on_each_member's_sign": {"agree": 4, "disagree": 0, "too_close_to_tell": 1}, "on_each_pair's_order": {"agree": 3, "disagree": 1, "too_close_to_tell": 6}}, "r²SCAN+rVV10 against rev-vdW-DF2": {"on_each_member's_sign": {"agree": 4, "disagree": 0, "too_close_to_tell": 1}, "on_each_pair's_order": {"agree": 8, "disagree": 0, "too_close_to_tell": 2}, "mean_difference": 0.016, "mean_absolute_difference_as_percent_of_the_mean_size": 14.5, "mean_absolute_difference_in_changes_between_members_as_percent_of_their_mean_size": 39.0}, "optB88-vdW against rev-vdW-DF2": {"on_each_member's_sign": {"agree": 5, "disagree": 0}, "on_each_pair's_order": {"agree": 8, "disagree": 0, "too_close_to_tell": 2}, "mean_difference": 0.048, "mean_absolute_difference_as_percent_of_the_mean_size": 19.4, "mean_absolute_difference_in_changes_between_members_as_percent_of_their_mean_size": 23.2}, "RPBE against rev-vdW-DF2": {"on_each_member's_sign": {"agree": 5, "disagree": 0}, "on_each_pair's_order": {"agree": 3, "disagree": 0, "too_close_to_tell": 7}, "mean_difference": -0.246, "mean_absolute_difference_as_percent_of_the_mean_size": 99.2, "mean_absolute_difference_in_changes_between_members_as_percent_of_their_mean_size": 85.4}}}, {"quantity": "the barrier, as the rise from the reactants to the highest of them, the top and the products, in eV", "methods_and_checks": ["Plane-wave PAW DFT. rev-vdW-DF2 made the structures and vibrations, from starts that learned potentials proposed, and r²SCAN+rVV10, optB88-vdW and RPBE are single points on those structures. optB88-vdW is close kin to rev-vdW-DF2, so their agreement shows little, and RPBE has no dispersion, so it binds large fragments too weakly. A star marks what is adsorbed. Each fragment is alone in its cell on a clean face, where a film that grows is crowded and rough. Energies are electronic, with no zero-point energy unless they say so. Against 15 barriers of small molecules on Ru, Rh, Ir and NiAl, derived from measurements (three are those of functionals that match molecular beams, one of them RPBE), the mean absolute error was 0.41 eV (46% of the mean size) in rev-vdW-DF2, 0.50 (55%) in r²SCAN+rVV10, 0.35 (39%) in optB88-vdW and 0.16 (18%) in RPBE. On average rev-vdW-DF2 put the 7 from the gas 0.56 eV (77%) too low, the 5 splittings on the surface 0.29 eV (31%) too low and the 3 recombinations 0.28 eV (22%) too high. In rev-vdW-DF2, 29 differences between them of over 0.2 eV (0.87 on average) were 58% off, and 86% had the right sign. So rev-vdW-DF2 missed our pass mark (0.2 eV and 25%, with differences under 50% off and 85% right in sign). RPBE met it. Trends between faces are barely tested. No measured case had a halogen, a precursor or a large ligand, or was on Mo or a silicide. In all 26 whole reactions that were checked against tabulated enthalpies (of metal halides, carbonyls and RuO₄), all four methods put the way from the gaseous precursor to the film too far uphill, by a mean 1.6 to 1.9 eV a molecule (47% to 57% of the mean size). Their spread doesn't show this error, and how it's shared among the steps is unknown."], "members": [{"member": "Al₃Sc(111)", "rev-vdW-DF2": 0.52, "r²SCAN+rVV10": 0.52, "optB88-vdW": 0.55, "RPBE": 0.55}, {"member": "Al₃Ta(110)", "note": "The saddle's mode hardly changes the reacting Al–C distance, so it's mainly another motion, such as a turn, a slide or an approach to the slab.", "rev-vdW-DF2": 0.09, "r²SCAN+rVV10": 0.14, "optB88-vdW": 0.06, "RPBE": 0.0}, {"member": "Al₃Ti(110)", "rev-vdW-DF2": 0.07, "r²SCAN+rVV10": 0.05, "optB88-vdW": 0.1, "RPBE": 0.13}, {"member": "D0₂₃-ZrAl₃(110)", "note": "In DFT a rough band between a minimum of the reactants and one of the products showed no saddle above both, so the top is the highest minimum on it.", "rev-vdW-DF2": 0.12, "r²SCAN+rVV10": 0.07, "optB88-vdW": 0.18, "RPBE": 0.25}, {"member": "γ-TiAl(110)", "rev-vdW-DF2": 0.07, "r²SCAN+rVV10": 0.02, "optB88-vdW": 0.11, "RPBE": 0.12}], "agreement": {"margin": 0.05, "all methods but RPBE": {"on_each_member's_sign": {"agree": 3, "disagree": 0, "too_close_to_tell": 2}, "on_each_pair's_order": {"agree": 4, "disagree": 1, "too_close_to_tell": 5}}, "all methods": {"on_each_member's_sign": {"agree": 2, "disagree": 0, "too_close_to_tell": 3}, "on_each_pair's_order": {"agree": 4, "disagree": 3, "too_close_to_tell": 3}}, "r²SCAN+rVV10 against rev-vdW-DF2": {"on_each_member's_sign": {"agree": 3, "disagree": 0, "too_close_to_tell": 2}, "on_each_pair's_order": {"agree": 4, "disagree": 0, "too_close_to_tell": 6}, "mean_difference": -0.014, "mean_absolute_difference_as_percent_of_the_mean_size": 19.5, "mean_absolute_difference_in_changes_between_members_as_percent_of_their_mean_size": 26.3}, "optB88-vdW against rev-vdW-DF2": {"on_each_member's_sign": {"agree": 5, "disagree": 0}, "on_each_pair's_order": {"agree": 4, "disagree": 0, "too_close_to_tell": 6}, "mean_difference": 0.026, "mean_absolute_difference_as_percent_of_the_mean_size": 21.8, "mean_absolute_difference_in_changes_between_members_as_percent_of_their_mean_size": 20.0}, "RPBE against rev-vdW-DF2": {"on_each_member's_sign": {"agree": 4, "disagree": 0, "too_close_to_tell": 1}, "on_each_pair's_order": {"agree": 4, "disagree": 0, "too_close_to_tell": 6}, "mean_difference": 0.036, "mean_absolute_difference_as_percent_of_the_mean_size": 41.4, "mean_absolute_difference_in_changes_between_members_as_percent_of_their_mean_size": 49.5}}}]}